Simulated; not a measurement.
{"formula": "Rb2Mn3S4", "space_group": "Ibam", "property": "magnetic ordering temperature, exchange couplings and magnons", "method": {"name": "r²SCAN linear response, with a classical Monte Carlo", "program": "The DFT code and UppASD 6.0.2", "known_error": "On insulators it came within a fifth of the measured ordering temperature for 10 of 16 in our first test, but within a quarter for only 3 of 11 in a second, where it gave 0.5 to 5 times the measured one."}, "notes": ["These values belong to the calculated collinear order, which may well not be the real one, and another order would have others.", "The spins are turned slightly, with all the electrons free to relax, and the energy is mapped on E = −Σ J e·e over pairs of unit vectors, so a positive J favours parallel spins.", "The response is on a k-mesh of 45 points, with 192 empty bands and a smearing of 0.05 eV.", "The model leaves out anisotropy, which can hold a collinear order against a small gain.", "The Curie–Weiss temperature is much rougher than an ordering temperature, and can have the wrong sign where couplings compete.", "A coupling's neighbours are the number of such pairs that an atom of its first site has, on average.", "With the same couplings, quantum spins S would have mean-field and Curie–Weiss temperatures (S + 1)/S times as large as these classical ones.", "For Cr, Mn, Fe and Ni, r²SCAN's couplings are about 1.1 to 1.7 times too strong (judging by Alaei et al., arXiv:2504.15764). Classical spins order too low, which partly hides that in the temperature.", "An element's sites are numbered as they come in the structure.", "The remaining notes are on the crystal's structure and ground state.", "Without a U, the gap in r²SCAN+rVV10 of a compound with moments on an open d shell can be several times too narrow.", "r²SCAN+rVV10 can choose the wrong magnetic order, or give one to a crystal that really has none."], "caution": "Some of these results are doubtful; see the notes after them.", "structure": {"cell": {"a": 5.724, "b": 11.17, "c": 13.526}, "sites": [["Rb", "8j", 0.2331, 0.3797, 0], ["Mn", "4a", 0, 0, 0.25], ["Mn", "8g", 0, 0.2626, 0.25], ["S", "16k", 0.2268, 0.1325, 0.1485]], "relaxed_in": "r²SCAN+rVV10", "starting_structure": "a calculated one from the Materials Project"}, "values": {"neel_temperature_K": 252, "mean_field_temperature_K": 1150, "curie_weiss_temperature_K": -1760, "model_keeps_the_order": false, "magnon_bandwidth_meV": null, "mean_spins_with_what_they_induce_μB": {"Mn1": 4.78, "Mn2": 4.66}, "chief_couplings": [{"pair": "Mn2–Mn2", "distance_Å": 2.88, "neighbours": 2, "spins": "opposed", "J_meV": -140.8}, {"pair": "Mn2–Mn2", "distance_Å": 6.76, "neighbours": 2, "spins": "opposed", "J_meV": -1.8}, {"pair": "Mn1–Mn2", "distance_Å": 2.93, "neighbours": 2, "spins": "opposed", "J_meV": -126.1}, {"pair": "Mn1–Mn2", "distance_Å": 3.9, "neighbours": 4, "spins": "parallel", "J_meV": -34.1}]}, "ground_state": {"method": "r²SCAN+rVV10", "program": "dft", "energy_above_hull_meV_per_atom": 0, "magnetic_order": "antiferromagnetic"}, "notes_on_the_results": {"notes": ["In this calculation it is an insulator.", "All of one atom's couplings add up to: Mn1 +117, Mn2 +331 meV. In such a sum each counts as positive where it favours this order. The model fades them out between 7 and 14 Å, and each sum is of the faded ones, though the chief couplings are given whole. In the model, parallel spins lie 358 meV per spin above this order, with the structure held.", "Cooled in UppASD, the model ends in a spiral or canted state, 0.58 meV per spin below this order. That gain is 0.4% of the cooled state's energy. In that state the Mn1–Mn2 pairs at 2.93 Å that are opposed in this order have a mean cosine of −0.90, and the Mn1–Mn2 pairs at 3.90 Å that are parallel in this order have a mean cosine of +0.69.", "In a classical Monte Carlo (UppASD) the cooled state orders at 252 K, against 1150 K in mean field. That state isn't the collinear order that was calculated, but is nearly level with it and has no net moment either, so its temperatures are taken for the crystal's.", "The remaining notes are on the crystal's structure and ground state.", "Only estimates put some other structures of this formula higher, so one may still be lower. They rest partly on a stored DFT result in the DFT code's r²SCAN, shifted by a fit to the scale of the DFT code's r²SCAN+rVV10, and partly on a structure that a learned potential relaxed, and DFT didn't."]}, "run_times": {"this_property": ["r²SCAN single point (18 atoms, 45 k-points, spin-polarised, light settings): 30 s on 4 vCPUs (AMD EPYC).", "r²SCAN single point with exchange couplings (18 atoms, 45 k-points, spin-polarised): 3.5 min on 16 vCPUs (AMD EPYC).", "UppASD, classical Heisenberg Monte Carlo temperature scan with the model's ground state (6 spins and 454 couplings per cell, supercells of some thousands of spins): 23 s on 16 vCPUs (AMD EPYC).", "Together these used 64 vCPU-minutes."]}}